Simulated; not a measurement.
{"formula": "CaMn7O12", "space_group": "Im-3", "property": "magnetic ground state among collinear orders", "method": {"name": "r²SCAN+U (U = 1.7 eV on Mn)", "program": "dft", "known_error": "On oxides and halides with a U in our tests, it told rightly whether a magnet has a net moment or is an antiferromagnet in 158 of 184, missed measured ordered moments by 0.3 μB on average, and gave an order to 10 of 11 that really have none. Its competing phases and elements may have used one too. Put on one zero, their energies agreed within 0.13 meV per atom in nine of ten, but about one magnetic run in fifty ended in another state."}, "notes": ["The moments are spins alone, and a site's is that within a sphere whose radius is about 0.4 of its atom's shortest bond.", "A label such as Mn2 counts that element's sites, in the structure's order.", "The polarisation is averaged over about 0.1 eV."], "caution": "Some of these results are doubtful; see the notes after them.", "values": {"magnetic_order": "ferromagnetic", "kind_of_order_is_decided_in_this_method": false, "net_moment_μB_per_formula_unit": 27.0, "magnetisation_T": 1.56, "site_moments_μB": {"Mn2": 3.33, "Mn1": 3.46, "O": -0.04}, "spin_polarisation_at_fermi_level_percent": 100, "whole_band_gap_of_the_insulating_spin_eV": 3.78, "list_of_orders": [{"order": "parallel spins", "energy_meV_per_magnetic_atom": 0}, {"order": "spins opposed in 1/3 of the Mn1–Mn2 pairs at 3.20 Å and none of the Mn2–Mn2 pairs at 3.69 Å", "energy_meV_per_magnetic_atom": 22}, {"order": "spins opposed in 1/4 of the Mn1–Mn2 pairs at 3.20 Å and 1/3 of the Mn2–Mn2 pairs at 3.69 Å", "energy_meV_per_magnetic_atom": 66}, {"order": "spins opposed in all of the Mn1–Mn2 pairs at 3.20 Å and none of the Mn2–Mn2 pairs at 3.69 Å", "energy_meV_per_magnetic_atom": 84}]}, "structure": {"cell": {"a": 7.388}, "sites": [["Ca", "2a", 0, 0, 0], ["Mn", "6b", 0, 0.5, 0.5], ["Mn", "8c", 0.25, 0.25, 0.25], ["O", "24g", 0, 0.1785, 0.3089]], "relaxed_in": "r²SCAN+U (U = 1.7 eV on Mn)", "starting_structure": "a measured one from the Crystallography Open Database"}, "measured": ["The measured magnetic order is antiferromagnetic, with two coexisting incommensurate modulations, at 5 K, by neutron diffraction, on a powder, for the crystal whose published structure has space group R-3 (Johnson et al., arXiv:1110.4585, 2011).", "A real order can be non-collinear, or repeat over a longer distance than any of the few arrangements that are calculated."], "ground_state": {"method": "r²SCAN+U", "program": "dft", "energy_above_hull_meV_per_atom": 0}, "notes_on_the_results": {"notes": ["By their coarse meshes of k-points, the list's energies can be several meV off.", "The crystal's relaxation began in space group R-3 with 20 atoms in the primitive cell, and ended within 0.03 Å of the higher symmetry of space group Im-3.", "This is the lowest state found from 14 collinear starts. The list's distances and energies, per Mn, are from rougher runs with fewer k-points, on the structure relaxed from parallel spins. The list leaves out further states, from +79 up.", "The Mn ions lie on a symmetry axis and, by a rough count from the net moment, may have their d level partly filled, and no run started from a Jahn–Teller distortion that alternates from ion to ion. So r²SCAN+U could have missed a gap that needs such a distortion, or an order of the orbitals or charges.", "The electrons with a U may settle in several states, and this is the lowest that a search found in this cell.", "The ground state's Fermi level lies about 1.0 eV above a gap of about 0.5 eV, with 3 electrons between them for every 20 atoms. It is a half-metal, with its gap in the minority spin.", "The crystal comes out as a metal with its U, which suits insulators: a U favours moments, and an order of charges or orbitals that would open a gap can be missed."]}}